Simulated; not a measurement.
{"formula": "Ba4PdO", "space_group": "C2/c", "property": "band gap", "method": {"name": "HSE06, without phonons or spin–orbit coupling", "program": "dft", "known_error": "In our tests HSE06 closed several narrow gaps, of up to 0.3 eV, and an optical one of 0.75 eV. A zero can also be false where the real crystal has a lower symmetry."}, "notes": ["The calculation keeps the crystal's symmetry, so it could miss a gap that needs orbitals or charges to order, or atoms to pair."], "caution": "The crystal's structure or ground state is in some doubt; see the notes after the results.", "structure": {"cell": {"a": 8.827, "b": 19.269, "c": 7.164, "beta": 122.73}, "sites": [["Ba", "8f", 0.2026, 0.0548, 0.1604], ["Ba", "8f", 0.2445, 0.3023, 0.2469], ["Pd", "4e", 0, 0.6858, 0.25], ["O", "4e", 0, 0.9877, 0.25]], "relaxed_in": "r²SCAN", "starting_structure": "a calculated one from the Alexandria database"}, "values": {"band_gap_eV": 0.0}, "ground_state": {"method": "r²SCAN", "program": "dft", "energy_above_hull_meV_per_atom": 117, "band_gap_eV": 0.0, "magnetic_order": "none"}, "notes_on_the_results": {"notes": ["The remaining notes are on the crystal's structure and ground state.", "Started from a learned potential's guess instead, DFT relaxes the crystal into another form, with space group C2/c and 47.26 Å³ per atom, which is 44 meV per atom lower.", "Another structure of this formula, one from Alexandria in space group Cmcm, lies 49 meV per atom below the crystal."]}, "run_times": {"this_property": ["HSE06 single point with band energies (12 atoms, 36 k-points, bands at 12 k-points): 53 s on 32 vCPUs (Intel Xeon).", "HSE06 single point (12 atoms, 36 k-points): 28 s on 32 vCPUs (Intel Xeon).", "Together these used 43 vCPU-minutes."]}}